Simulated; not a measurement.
{"formula": "Cs3Y(BO3)2", "space_group": "P-3m1", "property": "spin–orbit splittings at the band edges", "method": {"name": "r²SCAN with spin–orbit coupling", "program": "dft", "known_error": "In our tests on 11 semiconductors with no atom heavier than tellurium, r²SCAN's split-off energies were typically 5% under the measured ones (in Carrier and Wei, arXiv:cond-mat/0403409), while its gaps are usually too narrow, and its spin splittings have had only one test against measurement (Sakano et al., arXiv:1205.3005)."}, "notes": ["The bands, and so the gap, were made self-consistent with spin–orbit coupling, with no atom moved.", "The crystal has an inversion, which with time reversal keeps every level twofold, so no band's spins are split.", "The remaining notes are on the crystal's structure and ground state.", "The gap in r²SCAN is typically 20 to 30% too narrow, by our tests."], "values": {"r²SCAN_gap_without_the_coupling_eV": 3.34, "r²SCAN_gap_with_the_coupling_eV": 3.35, "valence_top_at": "Γ", "conduction_bottom_at": "Γ", "valence_spin_splitting_meV": 0, "valence_spin_splitting_coefficient_α_eV_Å": 0, "conduction_spin_splitting_meV": 0, "conduction_spin_splitting_coefficient_α_eV_Å": 0}, "structure": {"cell": {"a": 5.694, "c": 7.536}, "sites": [["Cs", "1a", 0, 0, 0], ["Cs", "2d", "1/3", "2/3", 0.2302], ["Y", "1b", 0, 0, 0.5], ["B", "2d", "1/3", "2/3", 0.6709], ["O", "6i", 0.1922, 0.8078, 0.6723]], "relaxed_in": "r²SCAN", "starting_structure": "a guess, made by putting other elements into another crystal's structure, and relaxing or resizing it with learned potentials"}, "ground_state": {"method": "r²SCAN", "program": "dft", "energy_above_hull_meV_per_atom": 9, "magnetic_order": "none"}, "notes_on_the_results": {"notes": ["Without the coupling, neither edge is a threefold level that lies clear of the other bands, so no split-off energy is given."]}, "run_times": {"this_property": ["r²SCAN+SOC single point with band energies (12 atoms, 48 k-points, with a search for the band edges over many further k-points): 11 s on 16 vCPUs (Intel Xeon)."]}}